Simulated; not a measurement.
{"formula": "EuIrGe3", "space_group": "I4mm", "property": "relaxed structure and ground state", "method": {"name": "AM05", "program": "VASP 6.6.1", "in_general": "The crystal is relaxed with density functional theory in VASP, a plane-wave PAW code, using AM05, a GGA functional, with spin. DFT starts from a learned potential's guess (PET-MAD or PET-OMat) where that lies near the starting structure, and from the starting structure too where the guess goes far. A few collinear magnetic orders are tried wherever a moment survives, and the relaxation keeps the starting symmetry unless such an order lowers it. All this is at 0 K, for perfectly ordered crystals, without zero-point energy, spin–orbit coupling, a Hubbard U or long-range dispersion forces. VASP gives the energies, forces and stresses, and our own optimiser moves the atoms and the cell, with the stress corrected for the finite cutoff."}, "notes": ["Eu's 4f electrons are in the valence. Functionals often place such levels poorly, and we haven't tested AM05 on them."], "structure": {"cell": {"a": 4.381, "c": 9.985}, "sites": [["Eu", "2a", 0, 0, 0], ["Ir", "2a", 0, 0, 0.3459], ["Ge", "2a", 0, 0, 0.5831], ["Ge", "4b", 0, 0.5, 0.2405]], "relaxed_in": "AM05", "starting_structure": "a calculated one from the Materials Project", "before_relaxation": {"space_group": "I4mm", "cell": {"a": 4.472, "c": 10.135}, "sites": [["Eu", "2a", 0, 0, 0], ["Ir", "2a", 0, 0, 0.3474], ["Ge", "2a", 0, 0, 0.584], ["Ge", "4b", 0, 0.5, 0.2447]]}}, "values": {"volume_Å3_per_atom": 19.16, "density_g_per_cm3": 9.74, "formation_energy_eV_per_atom": -0.64, "band_gap_eV": 0.0, "magnetic_order": "antiferromagnetic", "net_spin_moment_μB_per_formula_unit": 0.0, "largest_atomic_spin_moment_μB": 6.65}, "notes_on_the_results": {"notes": ["Relaxed EuIrGe₃: space group I4mm, 5 atoms in the primitive cell, 19.16 Å³ per atom, 9.74 g/cm³", "Neighbours: Eu has 12 Ge (4 at 3.21, 4 at 3.25 and 4 at 3.39 Å) and 5 Ir (1 at 3.45 and 4 at 3.46 Å). Ir has 5 Ge (1 at 2.37 and 4 at 2.43 Å) and 5 Eu (1 at 3.45 and 4 at 3.46 Å). Ge1 has 1 Ir at 2.37 Å, 4 Ge at 2.70 Å and 4 Eu at 3.21 Å. Ge2 has 2 Ir at 2.43 Å (129° apart), 2 Ge at 2.70 Å and 4 Eu (2 at 3.25 and 2 at 3.39 Å) [4 more Ge at 3.10 Å].", "Formation energy: −0.640 eV per atom, from hcp Eu (space group P6_3/mmc, ferromagnetic in AM05; AM05 puts this form 16 meV per atom lower than bcc Eu), fcc Ir (space group Fm-3m) and Ge (space group Fd-3m).", "Magnetism: antiferromagnetic, with no net moment. Spins are opposed in half of the Eu–Eu pairs at 4.38 Å and in half at 5.88 Å. The spins form alternating (101) layers, 4.0 Å apart. The moments within atomic spheres, whose radii are about 0.4 of each atom's shortest bond and so grow with it, are Eu ±6.65 μB.", "This is the lowest state found from four collinear starts. On the structure relaxed from parallel spins, rougher runs with fewer k-points give the states these energies in meV per Eu, by the share of Eu–Eu pairs that are opposed: this order (half at 4.37 Å and half at 5.89 Å), −9.6; none at 4.37 Å and all at 5.89 Å, −6.2; all at 4.37 Å and half at 5.89 Å, −4.1; parallel, 0. With each relaxed and with the full k-points, this state lies 9.6 meV per Eu below parallel spins.", "Band gap (AM05): none, so it is a metal. The density of states at the Fermi level, averaged over about 0.1 eV, is 0.53 per eV per atom."]}, "run_times": {"this_calculation": ["VASP, AM05 single point, 7 runs (spin-polarised): from 52 s (5 atoms, 256 k-points, light settings) to 8.5 min (10 atoms, 256 k-points) on 16 vCPUs, summing to 21 min.", "The learned potential PET-OMat, finite-difference Hessian to precondition DFT's relaxation, 3 runs: from 7 s (5 atoms) to 16 s (10 atoms) on 4 vCPUs (AMD EPYC), summing to 33 s.", "VASP, AM05 relaxation, 3 runs (spin-polarised): from 3.6 min (5 atoms, 512 k-points, 4 steps) to 51 min (10 atoms, 256 k-points, 9 steps) on 16 vCPUs (AMD EPYC), summing to 58 min.", "VASP, AM05 single point with band energies (10 atoms, 256 k-points, bands at 182 k-points, spin-polarised): 22 min on 16 vCPUs (AMD EPYC).", "Together these used 27 vCPU-hours."]}}